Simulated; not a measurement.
{"formula": "Rb3PuCl7", "space_group": "Cm", "property": "effective masses", "method": {"name": "r²SCAN+rVV10 without spin–orbit coupling or phonons, as the bare bands' conductivity masses, averaged over each edge's carriers at 300 K", "program": "The DFT code and BoltzTraP2 26.3.1"}, "notes": ["A carrier's mass is the harmonic mean over directions.", "The distance to the next band is the least at one k-point, among the states within 0.1 eV of the edge.", "A density-of-states mass is that of one band with both spins which would hold as many carriers.", "The moments are held in their order, which a real crystal may have lost at 300 K. Another order, even of nearly the same energy, can halve or double a heavy mass.", "Values are capped at 50 mₑ. A heavier mass is only rough, and the interpolation's noise can make it far too light.", "In reality an actinide's 5f bands are much changed by spin–orbit coupling and by correlation, which are left out, so the figures for any edge that is made of them are only a rough guide.", "Coordinates of k are in the reciprocal axes of the conventional cell.", "The remaining notes are on the crystal's structure and ground state.", "A partly filled 5f shell has several states in r²SCAN, and a calculation can end in one that is up to 0.1 eV per atom above the lowest, with another gap and another ranking of the magnetic orders.", "r²SCAN puts the filled 5f levels of plutonium too high and the empty ones too low, so the real gap may be much wider than r²SCAN's, as it was by 1.5 to 2 eV in our tests of three dioxides.", "r²SCAN+rVV10 can choose the wrong magnetic order, or give one to a crystal that really has none."], "caution": "Some of these results are doubtful; see the notes after them.", "structure": {"cell": {"a": 10.941, "b": 9.919, "c": 8.461, "beta": 127.79}, "sites": [["Rb", "2a", 0, 0, 0], ["Rb", "4b", 0.0129, 0.2781, 0.5934], ["Pu", "2a", 0.5575, 0, 0.1433], ["Cl", "2a", 0.3708, 0, 0.2424], ["Cl", "2a", 0.7035, 0, 0.9851], ["Cl", "2a", 0.8474, 0, 0.5163], ["Cl", "4b", 0.1198, 0.2503, 0.3086], ["Cl", "4b", 0.3732, 0.1719, 0.8409]], "relaxed_in": "r²SCAN+rVV10", "starting_structure": "a calculated one from the Alexandria database"}, "values": {"electron_mass_mₑ": "over 50", "electron_masses_by_direction_mₑ": {"along b": "over 50", "at 17° from a": "over 50", "at 17° from the normal to the ab plane": "over 50"}, "electron_density_of_states_mass_mₑ": 17, "effective_density_of_conduction_states_at_300_K_per_cm3": 1.7e+21, "conduction_bottom_at": "zone-boundary point k = (0, 1, 0)", "distance_to_the_next_conduction_band_of_its_spin_eV": 0.08, "distance_to_the_conduction_bottom_of_the_other_spin_eV": 1.06, "hole_mass_mₑ": 3.8, "hole_masses_by_direction_mₑ": {"at 2° from the normal to the ab plane": 1.5, "along b": 7.9, "at 2° from a": "over 50"}, "hole_density_of_states_mass_mₑ": 6.0, "effective_density_of_valence_states_at_300_K_per_cm3": 3.7e+20, "valence_top_at": "zone-boundary point k = (0, 1, 0)", "distance_to_the_next_valence_band_of_its_spin_eV": 0.22, "distance_to_the_valence_top_of_the_other_spin_eV": 0.05}, "ground_state": {"method": "r²SCAN+rVV10", "program": "dft", "energy_above_hull_meV_per_atom": 58, "magnetic_order": "ferromagnetic", "kind_of_order_is_decided_in_this_method": false}, "notes_on_the_results": {"notes": ["Electrons, whose edge lies at the zone-boundary point k = (0, 1, 0): 140 mₑ along b, 160 at 17° from a and 510 at 17° from the normal to the ab plane, with a harmonic mean of 190. Their density-of-states mass, that of one band with both spins which would hold as many carriers as all their valleys do, is 16.7 mₑ. At the edge's own wavevector, the next band of its spin lies 0.09 eV higher. Among the states within 0.1 eV of the edge, that vertical distance falls to about 0.08 eV. The other spin's edge lies about 1.06 eV higher.", "Holes, whose edge lies at the zone-boundary point k = (0, 1, 0): 1.50 mₑ at 2° from the normal to the ab plane, 7.93 along b and 1100 at 2° from a, with a harmonic mean of 3.77. Their density-of-states mass, that of one band with both spins which would hold as many carriers as all their valleys do, is 6.02 mₑ. At the edge's own wavevector, the next band of its spin lies 0.52 eV lower. Among the states within 0.1 eV of the edge, that vertical distance falls to about 0.22 eV. The other spin's edge lies about 0.05 eV lower.", "The gap of these bands, 0.91 eV, is well under HSE06's, 1.97, so their edges may be other states than the real ones, or have other shapes.", "The remaining notes are on the crystal's structure and ground state.", "The ground state's moments on plutonium are the spins alone, without the orbital moments that spin–orbit coupling brings. The real moments on plutonium, and their order, may be quite different, or they may vanish.", "The magnetic order is undecided, since the lowest states are too close to rank with confidence."], "on_the_method": {"known_error": "We have no test on magnets or on bands as narrow as its electrons' and holes', whose masses depend strongly on the functional, and whose real carriers often hop as small polarons."}}, "run_times": {"this_property": ["r²SCAN+rVV10 single point with band energies, 5 runs (11 atoms, 120 k-points, spin-polarised): from 50 s (bands at 2 k-points) to 1.9 min (bands at 285 k-points) on 16 vCPUs (AMD EPYC), summing to 6.7 min.", "BoltzTraP2, band interpolation and Boltzmann transport (11 atoms, 8 bands, 301 irreducible k-points): 4 s on 4 vCPUs (AMD EPYC).", "Together these used 1.8 vCPU-hours."]}}